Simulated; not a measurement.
{"formula": "TiNbO4", "space_group": "Cm", "property": "magnetic ground state among collinear orders", "method": {"name": "r²SCAN", "program": "dft", "known_error": "On oxides and halides that come out as metals without a U in our tests, it told rightly whether a magnet has a net moment or is an antiferromagnet in 25 of 44, and gave moments to 32 of 38 that have no magnetic order. Its competing phases and elements may have used any of our builds. Put on one zero, their energies agreed within 0.13 meV per atom in nine of ten, but about one magnetic run in fifty ended in another state."}, "notes": ["The moments are spins alone, and a site's is that within a sphere whose radius is about 0.4 of its atom's shortest bond.", "A label such as Ti2 counts that element's sites, in the structure's order.", "Without a U, r²SCAN can turn an insulating oxide or halide with moments into a metal.", "r²SCAN can give a metal moments that are too large, or that the real one lacks, and can choose the wrong order."], "caution": "Some of these results are doubtful; see the notes after them.", "values": {"magnetic_order": "antiferromagnetic", "kind_of_order_is_decided_in_this_method": true, "net_moment_μB_per_formula_unit": 0.0, "site_moments_μB": {"Ti2": [0.24, -0.24], "Ti3": [0.38, -0.38]}, "list_of_orders": [{"order": "the ground state's order (spins opposed in none of the Ti2–Ti3 pairs at 4.77 Å and all at 5.71 Å)", "energy_meV_per_magnetic_atom": -6.3}, {"order": "parallel spins", "energy_meV_per_magnetic_atom": 0}, {"order": "spins opposed in all of the Ti2–Ti3 pairs at 4.77 Å and all at 5.71 Å", "energy_meV_per_magnetic_atom": 0.1}, {"order": "no moments", "energy_meV_per_magnetic_atom": 82}]}, "structure": {"cell": {"a": 8.993, "b": 6.694, "c": 7.334, "beta": 114.33}, "sites": [["Ti", "2a", 0, 0, 0], ["Ti", "2a", 0.0275, 0, 0.5329], ["Ti", "2a", 0.3323, 0, 0.8425], ["Nb", "2a", 0.3523, 0, 0.3507], ["Nb", "2a", 0.6706, 0, 0.6633], ["Nb", "2a", 0.6818, 0, 0.1677], ["O", "2a", 0.1077, 0, 0.8204], ["O", "2a", 0.2431, 0, 0.5444], ["O", "2a", 0.4426, 0, 0.1485], ["O", "2a", 0.5758, 0, 0.8786], ["O", "2a", 0.7692, 0, 0.4757], ["O", "2a", 0.9045, 0, 0.2134], ["O", "4b", -0.0023, 0.2838, 0.51], ["O", "4b", 0.1673, 0.2002, 0.1762], ["O", "4b", 0.3455, 0.2981, 0.8513]], "relaxed_in": "r²SCAN", "starting_structure": "a calculated one from the Alexandria database"}, "ground_state": {"method": "r²SCAN", "program": "dft", "energy_above_hull_meV_per_atom": 22}, "notes_on_the_results": {"notes": ["By their coarse meshes of k-points, the list's energies can be several meV off.", "Spins are parallel out to 5.61 Å, and opposed in all of the Ti2–Ti3 pairs at 5.71 Å and in all at 6.22 Å. The spins form (001) layers 2.1 to 4.6 Å apart, two up and two down.", "This is the lowest state found from 13 collinear starts. The list's distances and energies, per magnetic atom, are from rougher runs with fewer k-points, on the structure relaxed from parallel spins. With the full k-points, and relaxed only where that promised a gain, this state lies 6.2 meV per magnetic atom below parallel spins. Relaxing this order promised next to no gain, so its structure is the one to which the parallel start relaxed. The atoms that count as magnetic here are 2/3 of the Ti."]}}